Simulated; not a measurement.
{"formula": "Ca2Sb2O7", "space_group": "Fd-3m", "property": "electric field gradients and quadrupole couplings", "method": {"name": "r²SCAN", "program": "dft", "known_error": "In our tests on 74 crystals, 83 quadrupole couplings of various elements lay typically 10% from the measured ones, and within 25% four times in five, though small ones can be far off."}, "notes": ["The gradients are for atoms at rest. Vzz is the tensor's principal value of largest size. A coupling is the size of eQVzz/h, for the isotope's tabulated quadrupole moment Q (Stone, IAEA, INDC(NDS)-0833, 2021). A site's number counts its element's sites in the structure's order.", "Spin–orbit coupling is left out, which can move the gradients at and beside Sb. In our tests it moved some heavy elements' by next to nothing, and Bi's in Bi₂Se₃ by over half."], "caution": "The crystal's structure or ground state is in some doubt; see the notes after the results.", "values": {"sites": {"Ca": {"Vzz_1e21_V_per_m2": -8.69, "asymmetry": 0.0, "isotope": "43Ca", "quadrupole_coupling_size_MHz": 8.57, "highest_NQR_line_MHz": 1.84}, "Sb": {"Vzz_1e21_V_per_m2": -0.99, "asymmetry": 0.0, "Vzz_axis": "along ⟨111⟩", "isotope": "121Sb", "quadrupole_coupling_size_MHz": 13.0, "highest_NQR_line_MHz": 3.9}, "O1": {"Vzz_1e21_V_per_m2": 0.0}, "O2": {"Vzz_1e21_V_per_m2": 11.0, "asymmetry": 0.56, "isotope": "17O", "quadrupole_coupling_size_MHz": 6.83, "highest_NQR_line_MHz": 1.94}}}, "structure": {"origin_choice": 2, "cell": {"a": 10.344}, "sites": [["Ca", "16c", 0, 0, 0], ["Sb", "16d", 0.5, 0.5, 0.5], ["O", "8a", 0.125, 0.125, 0.125], ["O", "48f", 0.4271, 0.125, 0.125]], "relaxed_in": "r²SCAN", "starting_structure": "a calculated one from the Materials Project"}, "ground_state": {"method": "r²SCAN", "program": "dft", "energy_above_hull_meV_per_atom": 27, "magnetic_order": "none"}, "notes_on_the_results": {"notes": ["Among the atoms of Sb, Vzz lies along 4 different directions.", "By Löwdin's projections, Sb's p orbital along the axis of Vzz holds 0.60 electrons, and the two across it 0.58 each on average. These counts move charge from anions to cations, so they compare only between sites with like neighbours, and to about 0.03 electron. In our tests an imbalance of under 0.2 electron followed the gradient poorly.", "The remaining notes are on the crystal's structure and ground state.", "The crystal lies 27 meV per atom above another structure of this formula, one from the Materials Project in space group Imma.", "At its size, the gap in r²SCAN is typically 20 to 40% too narrow, by our tests, and can be under half the real one."]}, "run_times": {"this_property": ["r²SCAN single point with electric field gradients (22 atoms, 5×5×5 k-mesh): 7 s on 4 vCPUs (AMD EPYC).", "r²SCAN single point (22 atoms, 5×5×5 k-mesh): 11 s on 4 vCPUs (AMD EPYC).", "Together these used 72 vCPU-seconds."]}}